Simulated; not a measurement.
{"step": "RuO4* → RuO3* + O*", "face": "Ru(10-11)", "about": "Part of a network of reactions for the thermal atomic layer deposition of Ru on itself. The slab was cut from the crystal at rev-vdW-DF2's lattice (a = 2.711, c = 4.276 Å), and is 6.5 Å thick, with its lowest 50% of atoms held. In rev-vdW-DF2 its surface energy is 10% above that of the lowest face that was tried, (0001). In rev-vdW-DF2's tests of this slab with Cl, CO and an adatom, a finer k-mesh than the energies' moved an energy of adsorption by up to 0.02 eV (1.0%), a wider cell (where the site was the same) by 0.008 eV (0.4%), and more held layers by 0.09 eV (4.8%), where the percentages are of those energies' mean size.", "method": "Plane-wave PAW DFT in our DFT code. rev-vdW-DF2 made the structures and vibrations, from starts that learned potentials proposed, and r²SCAN+rVV10, optB88-vdW and RPBE are single points on those structures. optB88-vdW is close kin to rev-vdW-DF2, so their agreement shows little, and RPBE has no dispersion, so it binds large fragments too weakly. A star marks what is adsorbed. Each fragment is alone in its cell on a clean face, where a film that grows is crowded and rough. Energies are electronic, with no zero-point energy unless they say so. The slab is Ru56, with its lowest 28 atoms held, in a cell of 0.93 nm² by 22.5 Å, with a dipole correction. Its k-mesh is 2×2 shifted for structures and 3×3 for energies, which are extrapolated from a Gaussian smearing of 0.2 eV. Each energy had a search for lower electronic states. rev-vdW-DF2's also tested for a magnet, and the other methods have spin only where it found one. Wavenumbers are with the slab held still, so by the reduced mass the stretch of a bond to one of its atoms is too low, by up to about half where that atom is much the lighter. Reactants and products are each at their lowest found, and apart, from runs that aren't among those timed here. For a metal complex that any cycle doses, a whole silane, H2, O2, O3 and N2O, that is only among the forms in which it lands from the gas. Free molecules and solids were relaxed in rev-vdW-DF2 too, in cells and meshes of their own, and each method has one cutoff for them and the slab. Atoms count as bonded within 1.22 times the sum of their covalent radii plus 0.1 Å, and hollows of different stacking aren't told apart.", "search": "The learned potential PET-MAD began 18 scans and 40 guesses with the bonds half made, and refined the lowest, which it also tried at 24 other places. Another learned potential climbed from 32 copies of the lowest tops. DFT tried 3 of the lowest paths, and a lower one may exist. Moves between sites and conformers are taken to be faster than the step. One calculator jumped between all these structures, which is the likely cause of any warning on its trajectory's energy.", "known_errors": ["Against 15 barriers of small molecules on Ru, Rh, Ir and NiAl, derived from measurements (three are those of functionals that match molecular beams, one of them RPBE), the mean absolute error was 0.41 eV (46% of the mean size) in rev-vdW-DF2, 0.50 (55%) in r²SCAN+rVV10, 0.35 (39%) in optB88-vdW and 0.16 (18%) in RPBE. On average rev-vdW-DF2 put the 7 from the gas 0.56 eV (77%) too low, the 5 splittings on the surface 0.29 eV (31%) too low and the 3 recombinations 0.28 eV (22%) too high. In rev-vdW-DF2, 29 differences between them of over 0.2 eV (0.87 on average) were 58% off, and 86% had the right sign. So rev-vdW-DF2 missed our pass mark (0.2 eV and 25%, with differences under 50% off and 85% right in sign). RPBE met it. Trends between faces are barely tested. No measured case had a halogen, a precursor or a large ligand, or was on Mo or a silicide.", "In all 26 whole reactions that were checked against tabulated enthalpies (of metal halides, carbonyls and RuO₄), all four methods put the way from the gaseous precursor to the film too far uphill, by a mean 1.6 to 1.9 eV a molecule (47% to 57% of the mean size). Their spread doesn't show this error, and how it's shared among the steps is unknown.", "A random 162 steps were searched again on PET-MAD alone, about three times as hard and from another seed. In rev-vdW-DF2 its top was over 0.1 eV lower (about 14% of a typical barrier) in 24, and that much higher in 11. Only 10 of the lower ones were converged saddles that lead to the products, and those were at most 0.5 eV lower.", "As a test of the program alone, VASP made r²SCAN+rVV10 single points on the same structures for 1099 steps of smaller fragments without spin. Its barriers differed from our DFT code's by a mean 0.004 eV (0.6% of their mean size), and by at most 0.03."], "outcome": "The top is a saddle that was converged on DFT's forces, with a negative curvature along its mode. DFT relaxations from its two sides gave the structures before and after it. Those could stop at 0.05 eV/Å, so either may be a shelf and no true minimum.", "top_above_the_reactants_eV": {"rev-vdW-DF2": 0.12, "r²SCAN+rVV10": 0.16, "optB88-vdW": 0.14, "RPBE": 0.06, "range": "0.10 eV, 83% of their mean size (0.04 eV without RPBE)"}, "top_above_the_free_molecule_eV": {"rev-vdW-DF2": -6.08, "r²SCAN+rVV10": -6.86, "optB88-vdW": -6.06, "RPBE": -4.31, "range": "2.55 eV, 44% of their mean size (0.80 eV without RPBE)", "signs": "agree"}, "reaction_energy_eV": {"rev-vdW-DF2": -0.55, "r²SCAN+rVV10": -0.62, "optB88-vdW": -0.46, "RPBE": -0.39, "range": "0.23 eV, 46% of their mean size (0.16 eV without RPBE)", "signs": "agree"}, "rates": {"about": "By transition-state theory, at kT/h over the highest in free energy of the top and the two sides, with no tunnelling, diffusion or count of equivalent paths. Where two fragments meet, a constant is per site, and is to be multiplied by both coverages. The adsorbate's atoms vibrate harmonically on a rigid slab, with imaginary modes and those under 50 cm⁻¹ raised to that, which understates the entropy of what is loosely bound.", "°C": [200, 300, 400], "forward": {"rev-vdW-DF2_zero_point_change_to_the_top_eV": 0.0, "rev-vdW-DF2_prefactor_over_the_top_at_300_°C_per_s": "3.3e+12", "log10_rate_constant_per_s": {"rev-vdW-DF2": [11.3, 11.5, 11.7], "r²SCAN+rVV10": [10.8, 11.1, 11.3], "optB88-vdW": [11.1, 11.3, 11.5], "RPBE": [11.9, 12.0, 12.1], "range": [1.1, 0.9, 0.8], "range_without_RPBE": [0.5, 0.4, 0.4]}}, "backward": {"rev-vdW-DF2_zero_point_change_to_the_top_eV": -0.01, "rev-vdW-DF2_prefactor_over_the_top_at_300_°C_per_s": "1.2e+13", "log10_rate_constant_per_s": {"rev-vdW-DF2": [6.1, 7.4, 8.2], "r²SCAN+rVV10": [4.8, 6.3, 7.3], "optB88-vdW": [6.8, 7.9, 8.7], "RPBE": [8.4, 9.3, 9.8], "range": [3.6, 3.0, 2.5], "range_without_RPBE": [2.0, 1.6, 1.4]}}, "from_the_gas": {"about": "Of an ideal gas that is trapped at every collision, and then either leaves or takes this step, on 15 sites a nm².", "collisions_per_site_and_s_at_10_Pa": [6300.0, 5700.0, 5300.0], "log10_chance_per_collision": {"rev-vdW-DF2": [0.0, 0.0, 0.0], "r²SCAN+rVV10": [0.0, 0.0, 0.0], "optB88-vdW": [0.0, 0.0, 0.0], "RPBE": [0.0, 0.0, 0.0], "range": [0.0, 0.0, 0.0], "range_without_RPBE": [0.0, 0.0, 0.0]}}}, "in_rev-vdW-DF2": {"apart": {"RuO4*": "Ru to 4 Ru; O to 3 Ru (×2); O to 1 Ru (×2)", "RuO3*": "Ru to 4 Ru; O to 2 Ru (×3)", "O*": "O to 3 Ru"}, "along_the_path": {"before": {"eV_against_the_top_on_the_structures_mesh": -0.12, "parting_Ru1–O4_Å": 2.35, "bonded": "Ru to 4 Ru; O to 1 Ru (×2); O to 3 Ru (×2)"}, "top": {"eV_against_the_top_on_the_structures_mesh": 0.0, "parting_Ru1–O4_Å": 2.86, "bonded": "Ru to 4 Ru; O to 1 Ru (×2); O to 3 Ru; O to 2 Ru"}, "after": {"eV_against_the_top_on_the_structures_mesh": -0.16, "parting_Ru1–O4_Å": 3.21, "bonded": "Ru to 4 Ru; O to 1 Ru (×3); O to 3 Ru"}}, "at_the_top": {"bonds_to_the_slab_Å": {"Ru1–Ru(s)": [2.63, 2.67, 2.73, 2.77], "O2–Ru(s)": [1.91], "O3–Ru(s)": [1.91], "O4–Ru(s)": [2.0, 2.03, 2.08], "O5–Ru(s)": [1.96, 2.35]}, "own_bonds_Å": {"Ru1–O2": 1.86, "Ru1–O3": 1.85, "Ru1–O5": 2.0}, "bader_charge_e": -2.09, "bader_charges_e": {"Ru1": 1.11, "O2": -0.77, "O3": -0.73, "O4": -0.85, "O5": -0.85}, "work_function_eV": {"clean": 5.2, "with_it": 5.52}, "d_band_centre_of_the_bonded_atoms_when_clean_eV": -1.38, "largest_move_of_a_slab_atom_Å": 0.25, "wavenumbers_cm-1": "49i 87 123 179 192 207 276 288 361 429 453 518 534 610 629", "structure_Å": "Ru1 0.00 0.00 1.77; O2 -0.98 1.56 2.03; O3 -1.26 -1.32 2.02; O4 2.31 1.61 1.28; O5 1.72 -0.99 1.52; Ru(s) 1.04 -1.26 -0.30; Ru(s) 1.04 1.52 -0.30; Ru(s) -1.65 -1.33 0.15; Ru(s) -1.60 1.59 0.22; Ru(s) 3.24 0.15 0.12; Ru(s) 3.25 2.86 0.04"}}, "doubts": ["Some of these results are doubtful; see the notes after them."], "notes_on_the_results": {"doubts": ["On PET-MAD the molecule broke as it landed in 41 of 112 tries, so it probably also has a faster way to split than this one."]}, "run_times": ["a search for a fragment's poses with the learned potential PET-MAD (61 atoms): 736 s on 16 vCPUs (Intel Xeon).", "a search for a step's saddles with the learned potential PET-MAD (61 atoms): 755 s on 16 vCPUs (Intel Xeon).", "rev-vdW-DF2 search for a saddle and its ends in our DFT code, with the learned potential PET-MAD choosing the steps (61 atoms): 585 s on 16 vCPUs (AMD EPYC).", "rev-vdW-DF2 relaxation of a slab in our DFT code (56 atoms): 27 s on 16 vCPUs (AMD EPYC).", "rev-vdW-DF2 single point on a slab in our DFT code, with a search for lower electronic states, 3 runs (56 to 61 atoms): 19 to 280 s each on 16 vCPUs (AMD EPYC).", "r²SCAN+rVV10 single point on a slab in our DFT code, with a search for lower electronic states, 2 runs (56 to 61 atoms): 134 to 205 s each on 16 vCPUs (AMD EPYC, Intel Xeon).", "optB88-vdW single point on a slab in our DFT code, with a search for lower electronic states, 2 runs (56 to 61 atoms): 41 to 45 s each on 16 vCPUs (AMD EPYC).", "RPBE single point on a slab in our DFT code, with a search for lower electronic states, 2 runs (56 to 61 atoms): 59 to 65 s each on 16 vCPUs (Intel Xeon).", "searches for saddles and their ends with a learned potential, and not DFT (61 atoms): 27 s on one shared H100.", "rev-vdW-DF2 force constants of an adsorbate by finite differences in our DFT code (61 atoms): 386 s on 16 vCPUs (Intel Xeon)."]}